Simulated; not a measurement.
{"formula": "La2Ti2O7", "space_group": "P2_1", "property": "point defect", "of": {"defect": "O vacancy", "site": ["O", "2a", 0.4033, 0.7633, 0.0611]}, "method": {"name": "r²SCAN supercell at one k-point, searched from several starting structures in PBEsol, corrected for its size, and set against HSE06's band edges, with the energies of the states that are stable or nearly so from a larger supercell of 176 atoms", "program": "VASP 6.6.1, with our DFT code for the band edges and the permittivity, our DFT code for the search for higher spins, and pydefect 0.10.1 for the correction", "known_error": "Seven anion vacancies' levels were 0.6 eV from measured ones on average; formation energies were 0.5 eV off for Schottky and Frenkel pairs, nearly all in halides, and a like calculation of neutral oxygen vacancies was 0.8 eV off; those tests had no larger supercell."}, "notes": ["An element's sites are numbered in the order in which the structure lists them. In such a compound of Ti, HSE06's gap may be too wide as well as too narrow, and the levels' depths err with it. The edges' error also passes into the formation energies of charged states, and of those with a shallow or localised carrier.", "The remaining notes are on the crystal's structure and ground state.", "In a wide-gap oxide of Ti, V, Nb, Ta, Mo or W, the gap in r²SCAN is typically 0 to 15% below the measured edge of absorption, by our tests."], "caution": "Some of these results are doubtful; see the notes after them.", "values": {"host_band_gap_eV": 4.48, "stable_charges": null, "transition_levels": [{"charges": "+2/+1", "above_valence_band_eV": null, "below_conduction_band_eV": null}, {"charges": "+1/0", "above_valence_band_eV": null, "below_conduction_band_eV": null}], "formation_energy_with_fermi_level_at_valence_band_top_eV": {"+2": -5.96, "+1": -2.14, "0": null}, "formation_energy_with_fermi_level_in_mid_gap_eV": -1.48, "growth_for_these_energies": {"favours_the_defect": "most", "chemical_potentials_from_elements_at_0_K_eV": {"O": -4.47}, "in_equilibrium_with": ["solid La₅Ti₅O₁₇"]}, "opposite_growth": {"chemical_potentials_from_elements_at_0_K_eV": {"O": -1.1}, "in_equilibrium_with": ["O₂ gas at 1000 K and 1 bar"], "adds_to_formation_energy_eV": 3.38}, "unpaired_electrons": {"+2": 0, "+1": 1, "0": null}}, "structure": {"cell": {"a": 7.784, "b": 5.564, "c": 13.078, "beta": 98.57}, "sites": [["La", "2a", 0.1474, 0, 0.0819], ["La", "2a", 0.2267, 0.5906, 0.4026], ["La", "2a", 0.2792, 0.0963, 0.6148], ["La", "2a", 0.3505, 0.5429, 0.8894], ["Ti", "2a", 0.0318, 0.5845, 0.6193], ["Ti", "2a", 0.0775, 0.0533, 0.8225], ["Ti", "2a", 0.4168, 0.5491, 0.1741], ["Ti", "2a", 0.4726, 0.0858, 0.379], ["O", "2a", 0.0334, 0.3308, 0.5178], ["O", "2a", 0.0297, 0.8959, 0.686], ["O", "2a", 0.0864, 0.7929, 0.9076], ["O", "2a", 0.1033, 0.3861, 0.7266], ["O", "2a", 0.1216, 0.2734, 0.9303], ["O", "2a", 0.1741, 0.6319, 0.1952], ["O", "2a", 0.2233, 0.0508, 0.3924], ["O", "2a", 0.2733, 0.6612, 0.5932], ["O", "2a", 0.3274, 0.0217, 0.8084], ["O", "2a", 0.3834, 0.2782, 0.1028], ["O", "2a", 0.4033, 0.7633, 0.0611], ["O", "2a", 0.4381, 0.4001, 0.3154], ["O", "2a", 0.476, 0.3302, 0.5197], ["O", "2a", 0.4897, 0.8919, 0.2704]], "relaxed_in": "r²SCAN", "starting_structure": "a measured one from the Crystallography Open Database"}, "ground_state": {"method": "r²SCAN", "program": "our DFT code", "energy_above_hull_meV_per_atom": 0, "magnetic_order": "none"}, "notes_on_the_results": {"notes": ["Charges from +2 to 0 were calculated, in a supercell of 88 atoms whose images lie 9.6 Å apart. There, at one mean-value k-point, away from Γ, VASP relaxed 16 defect structures with PBEsol, and then, with r²SCAN, the best at each charge that the defect held. A relaxation stops, often at its first step in the second functional, once it is predicted to gain under 4 meV more in the first or 8 meV in the second, and that gain is counted. One that runs out of steps may have up to 50 meV left. The size correction (after Kumagai and Oba) uses a static permittivity of 39 to 93 by axis. Each of three sites of O had its own search through the charges. The numbers here are for the site O11, on which the defect costs least in r²SCAN, to within 0.1 eV, in mid-gap. Of the 14 sites that O has, only three were calculated.", "Aligned by the mean electrostatic potential, HSE06's valence-band top lies 0.69 eV below r²SCAN's, and its conduction-band bottom 0.50 eV above r²SCAN's, whose gap is 3.30 eV with the supercell's settings. Unless it is said below, a deep level stays put while those edges move, so its depth changes by that edge's shift.", "With r²SCAN, VASP also relaxed the states that are stable or nearly so in a larger supercell, of 176 atoms whose images lie 13.6 Å apart, and corrected them likewise. That changed their energies by +0.04 eV at +2, +0.03 eV at +1 with the electron trapped and −0.01 eV at 0. The results include those changes, while the structures, the relaxation that follows a capture and any other state's energy are the first cell's. Counting from the valence-band top, the first cell alone gave (+2/+1) at 3.84 eV; (+1/0) unsettled at 4.06 eV. Not all of that is settled.", "At the level (+2/+1) the electron is localised on a single Ti (one with 5 O neighbours). Its energy is taken from the orbital that it fills, in the distorted cell with that orbital empty, since r²SCAN would spread it out, and moves with the conduction-band bottom from r²SCAN to HSE06.", "At a charge of +2, its nearest Ti (at first 1.89 Å away) moves about 0.2 Å outwards. At a charge of 0, its nearest Ti (at first 1.89 Å away) moves about 0.05 Å outwards. At a charge of +1 the defect has the localised electron. 65% of its orbital is on one Ti. The Ti's 5 bonds to O, of 1.79 to 2.14 Å, change by between −0.02 and +0.12 Å.", "Where a closed shell's last filled and first empty orbitals lay close in energy and were at least partly localised, our DFT code relaxed it in r²SCAN both without spin and as a triplet, in the first supercell. For the charge of 0, where they lay 0.21 eV apart, the triplet puts an electron into the conduction band, and so isn't counted as a state of the defect; its total energy is 0.20 eV lower than the closed shell's. With the true, wider gap the defect might hold such a triplet, so the spin at 0 is unsure in r²SCAN. The spins' order may differ in the larger supercell, where they weren't compared. No state with opposed spins and no net moment was sought.", "For the charge of 0 the higher spin is passed over only for how its spread carriers are counted. With the true, wider gap the defect might hold them otherwise than in r²SCAN, and that spin might then be the lower. So the energy at a charge of 0 turns on that, and isn't settled. That leaves the list of stable charges and the levels (+2/+1) and (+1/0) unsettled.", "No figures are given for its capture of a hole at a charge of +1, since the larger supercell changed the energies of the two charges, but the atoms' relaxation between them was calculated only in the smaller one.", "No run was made at a negative charge, since the search stops where PBEsol shows no level of the defect's own for more electrons, so such a state isn't ruled out.", "The levels on the other sites are only for information, and are from r²SCAN's energies in the first supercell, counted from HSE06's valence-band top. On O8 it costs 0.26 eV more in mid-gap, and has (+2/+1) at 3.41 eV; (+1/0) at 3.79 eV. On O7 it costs 0.47 eV more in mid-gap, and has (+2/+1) at 3.52 eV; (+1/0) at 3.70 eV. Another site is within 0.1 eV of the cheapest somewhere in the gap, and its deepest level may differ from the reported site's by over 0.25 eV, so the real crystal may have both sites' levels.", "By this method an electron also traps itself in the perfect crystal, by 0.32 eV, so no more than the rest of its depth binds it to the defect.", "These numbers aren't settled, and are only for information. The charges that came out stable are +2, +1 and 0. With the Fermi level at the valence-band top, the formation energy came out at 1.89 eV at a charge of 0. Counted from the valence-band top, the runs put the level (+2/+1) at 3.83 eV and the level (+1/0) at 4.02 eV.", "O₂ is taken as no richer than at 1000 K and 1 bar, and all else is at 0 K. With the Fermi level less than 2.98 eV above the valence-band top its energy is below zero, so it would form until it had pushed the Fermi level back."]}, "run_times": {"this_property": ["Our DFT code, r²SCAN single point (44 atoms, 18 k-points): 28 s on 4 vCPUs (Intel Xeon 6975P-C).", "Our DFT code, HSE06 single point with band energies (44 atoms, 12 k-points, bands at 7 k-points): 14 min on 16 vCPUs (AMD EPYC).", "Our DFT code, r²SCAN single point with band energies (44 atoms, 36 k-points, bands at 4 k-points): 53 s on 4 vCPUs (AMD EPYC 9R45).", "Our DFT code, r²SCAN DFPT Γ-point phonons, permittivity and Born charges with their ground state (44 atoms, 18 k-points, further k-points of its own for the field's response): 3.8 min on 16 vCPUs (AMD EPYC).", "Our DFT code, r²SCAN DFPT Γ-point phonons with their ground state (44 atoms, 72 k-points): 27 min on 16 vCPUs (AMD EPYC).", "pydefect, finite-size charge corrections, 21 runs: 2 to 7 s each on 4 vCPUs, summing to 63 s.", "Our DFT code, r²SCAN relaxation of a supercell's atoms, to compare its spins, 2 runs (87 atoms, 1 k-point): 5.2 min (4 steps) and 13 min (spin-polarised, 5 steps) on 4 vCPUs (Intel Xeon).", "Its runs, timed or not, include those on the perfect crystal, and any on an element, but not those behind its hull of competing phases."]}}